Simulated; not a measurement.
{"formula": "VWMo6", "space_group": "P4/mmm", "property": "Bader charges", "method": {"name": "r²SCAN, with Bader's analysis of the density", "program": "our DFT code", "known_error": "In our tests on over 100 crystals, our DFT code's and VASP's mean charges of an element differed by 0.01 e in the median, and by about 0.3 e at most, in perchlorates, where our DFT code's match a calculation with all the electrons."}, "notes": ["Sites are numbered by element in the order of the structure's list, and are given only where an element's atoms differ by 0.05 e or more.", "A Bader charge is not an oxidation state: in a salt it's usually smaller, and in an alloy it also counts how the atoms share the space.", "Our own script averages the atoms' charges, and gives any maximum of the density on a bond between two like atoms of a non-metal or metalloid to those atoms.", "Electrons between the atoms, as in an electride, count as an atom's unless the density has a maximum there.", "The values leave out spin–orbit coupling."], "structure": {"cell": {"a": 4.43, "c": 6.265}, "sites": [["V", "1a", 0, 0, 0], ["W", "1d", 0.5, 0.5, 0.5], ["Mo", "1b", 0, 0, 0.5], ["Mo", "1c", 0.5, 0.5, 0], ["Mo", "4i", 0, 0.5, 0.2474]], "relaxed_in": "r²SCAN", "starting_structure": "a calculated one from the Open Quantum Materials Database"}, "values": {"mean_charges_e": {"V": 0.75, "W": -0.19, "Mo": -0.09}, "charges_of_unlike_sites_e": {"Mo1": 0.05, "Mo2": -0.07, "Mo3": -0.13}, "mean_basin_volumes_Å3": {"V": 10.8, "W": 16.8, "Mo": 15.9}}, "ground_state": {"method": "r²SCAN", "program": "our DFT code", "energy_above_hull_meV_per_atom": 2, "magnetic_order": "none"}, "repeats": [{"of": "Bader's analysis", "report": ["The program critic2 divided VASP's r²SCAN density of our DFT code's structure among the atoms by Bader's method.", "Bader charges, in e, as each element's mean: V +0.68, W −0.19 and Mo −0.08.", "Where an element's atoms differ, their charges by site are: Mo1 +0.04, Mo2 −0.07 and Mo3 −0.12."]}], "run_times": {"this_property": ["Our DFT code, r²SCAN single point with Bader charges (8 atoms, 720 k-points): 39 s on 4 vCPUs (AMD EPYC)."]}}